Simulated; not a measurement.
{"series": "Selective deposition: each precursor, with no inhibitor, on two surfaces. The first is bare Cu(111), and the second is 4H-SiC(0001), with one H on each top Si atom", "what_changes": "the precursor", "about": "These values are gathered from the members' own records, and the series may have further members that aren't given here. A pair of members is compared in the methods that have both. The methods disagree on it if two put it in opposite orders, each by more than any stated margin, and it's otherwise too close to tell if one is within that margin. Signs are counted likewise. A percentage is null where the mean size is within the margin. Agreement between methods doesn't show that they're right.", "quantities": [{"quantity": "log₁₀ of the precursor's uptake on the first surface over that on the second, at 250 °C"}, {"quantity": "the precursor's binding energy on the first clean surface less that on the second, in eV, which is negative where the first binds it more strongly", "methods_and_checks": ["Plane-wave PAW DFT, on periodic slabs. Learned potentials quenched any glass and proposed the poses and paths, and r²SCAN+rVV10 refined the lowest, so it gives the structures, bond lengths and charges. The other functionals' energies are single points on those structures, with hybrids only where the slab has a gap. A lower pose or path may exist, and only a few sorts of first reaction were searched. This method's transition states missed our check against measurements: r²SCAN+rVV10 put 18 of 19, mostly of small molecules on silicon and metals, lower against the gas than experiments do, and was off by 0.38 eV on average (76% of their mean size, or 3.7 decades in a rate at 250 °C), and rev-vdW-DF2 by 0.30 eV (59%). A second check judged r²SCAN+rVV10's mean errors by pass marks that we fixed beforehand. Its measurements are mostly of small molecules, and its desorptions mostly of weakly bound ones, near 200 K. The 55 free-energy barriers to desorption from metals were 22% off, mostly too high, which passes, but is no better than guessing one value for all (rev-vdW-DF2 was 30% off, mostly too low, and misses). Without Au and Ag r²SCAN+rVV10's error is 32%, which would miss. The 31 on bare oxides and graphite were 18% off, which passes (rev-vdW-DF2 was 29% off, and misses). The 20 prefactors of desorption were 1.5 decades off, mostly too high, which only just passes, but is no better than guessing one value for all. The 16 free-energy barriers to a first reaction on metals were 26% off, mostly too low, which misses (rev-vdW-DF2 was 26% off, mostly too low, and misses). The 14 free-energy barriers to a layer's decomposition on metals were 51% off, mostly too high, which misses, and is no better than guessing one value for all (rev-vdW-DF2 was 50% off, and misses). The worst was four times too high, in a perfect layer that left its fragments no free site, and 3 more layers gave no value. The 10 chances that a precursor reacts at a collision were 4.2 decades off, too high in 8, which misses, and is no better than guessing one value for all (rev-vdW-DF2 was 4.0 decades off, too high in 8, and misses). About half of those references are our estimates from the dose that saturates a face, whereas the calculation is for its best site. The 12 chances that H₂ or CH₄ reacts at a collision with a metal were 1.6 decades off, too high in 12, which passes (rev-vdW-DF2 was 1.0 decades off, too high in 10, and passes). The 43 full layers' densities were 27% off, which misses. On metals the outcome was right for 42 of 43 molecules that react on heating, and 18 of 27 that leave whole, which misses. Another 5 of its slowest cases hadn't ended. No rate was checked for a precursor of Mo, Ru or Hf, on a native oxide, or for any precursor on a layer. These are calculated steps on ideal slabs, and no forecast of whether or where a film grows, even where the methods agree. A rule that we built on such steps called 22 of 50 published cases of selective deposition rightly (44%), where always saying “no selectivity” gets 25."], "members": [{"member": "Hf(MeCp)₂Me(OMe) [methoxo(methyl)bis(methylcyclopentadienyl)hafnium]", "r²SCAN+rVV10": -0.58, "rev-vdW-DF2": -0.28, "optB88-vdW": -0.22}, {"member": "Hf(NEtMe)₄ [tetrakis(ethylmethylamido)hafnium]", "r²SCAN+rVV10": -1.28, "rev-vdW-DF2": -0.7, "optB88-vdW": -0.64}, {"member": "Hf(OtBu)₄ [tetrakis(tert-butoxo)hafnium]", "r²SCAN+rVV10": -0.93, "rev-vdW-DF2": -0.21, "optB88-vdW": -0.31}, {"member": "HfCl₄ [hafnium tetrachloride]", "r²SCAN+rVV10": -0.92, "rev-vdW-DF2": -0.41, "optB88-vdW": -0.34}, {"member": "HfCp(NMe₂)₃ [(cyclopentadienyl)tris(dimethylamido)hafnium]", "note": "Its binding on Cu(111) has these doubts. The bound molecule comes within 2.3 Å of its periodic image, so its energy includes that contact.", "r²SCAN+rVV10": -0.76, "rev-vdW-DF2": -0.22, "optB88-vdW": -0.17}], "agreement": {"margin": 0.05, "all methods": {"on_each_member's_sign": {"agree": 5, "disagree": 0}, "on_each_pair's_order": {"agree": 6, "disagree": 2, "too_close_to_tell": 2}}, "rev-vdW-DF2 against r²SCAN+rVV10": {"on_each_member's_sign": {"agree": 5, "disagree": 0}, "on_each_pair's_order": {"agree": 6, "disagree": 2, "too_close_to_tell": 2}, "mean_difference": 0.53, "mean_absolute_difference_as_percent_of_the_mean_size": 59.3, "mean_absolute_difference_in_changes_between_members_as_percent_of_their_mean_size": 58.0}, "optB88-vdW against r²SCAN+rVV10": {"on_each_member's_sign": {"agree": 5, "disagree": 0}, "on_each_pair's_order": {"agree": 8, "disagree": 0, "too_close_to_tell": 2}, "mean_difference": 0.558, "mean_absolute_difference_as_percent_of_the_mean_size": 62.4, "mean_absolute_difference_in_changes_between_members_as_percent_of_their_mean_size": 38.2}}}]}